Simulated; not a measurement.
{"step": "RuCl2(CO)3* → RuCl(CO)3* + Cl*", "covered_by": "Cl*, 5 in the cell, or 5.1 a nm²", "face": "CsCl-type RuSi(110)", "about": "Part of a network of reactions for the thermal atomic layer deposition of RuSi on itself. The slab was cut from the crystal at rev-vdW-DF2's lattice (a = 2.931 Å), and is 6.3 Å thick, with its lowest 50% of atoms held and Ru and Si outermost. In rev-vdW-DF2 it had the lowest surface energy of 8 endings of 5 low-index faces that aren't polar, each in its smallest cell, at chemical potentials midway between those of the film's equilibria with its two neighbouring solids. In rev-vdW-DF2's tests of this slab with Cl, CO and an adatom, a finer k-mesh than the energies' moved an energy of adsorption by up to 0.03 eV (1.5%), a wider cell (where the site was the same) by 0.02 eV (1.1%), and more held layers by 0.04 eV (2.2%), where the percentages are of those energies' mean size. The film is taken to be this form of the crystal, though it may grow in another, or be amorphous.", "method": "Plane-wave PAW DFT in our DFT code. rev-vdW-DF2 made the structures and vibrations, from starts that learned potentials proposed, and r²SCAN+rVV10, optB88-vdW and RPBE are single points on those structures. optB88-vdW is close kin to rev-vdW-DF2, so their agreement shows little. RPBE has no dispersion, so it binds large fragments too weakly, to the slab and to each other. A star marks what is adsorbed. Energies are electronic, with no zero-point energy unless they say so. PET-MAD ran with D3 dispersion. The slab is Ru32Si32, with its lowest 32 atoms held, in a cell of 0.97 nm² by 25 Å, with a dipole correction. Its k-mesh is 2×2 shifted for structures and 3×3 for energies, which are extrapolated from a Gaussian smearing of 0.2 eV. Each energy had a search for lower electronic states. rev-vdW-DF2's also tested for a magnet, and the other methods have spin only where it found one. In a bond or a structure the slab's atoms are marked (s) and the layer's (l), and z is from the slab's highest atom under the layer alone. Atoms count as bonded within 1.22 times the sum of their covalent radii plus 0.1 Å, and hollows of different stacking aren't told apart. Wavenumbers are with the slab held still, so by the reduced mass the stretch of a bond to one of its atoms is too low, by up to about half where that atom is much the lighter. The layer is held still too, so the stretch of a heavy atom's bond to one of its light atoms can be several times too low. The layer's copies are spectators, and whatever the equation names is added to them. Every structure has that same count, which stay whole on the slab but are arranged anew, and its energy is taken against the layer alone, as its own search arranged it, which needn't be the lowest way. What is added can squeeze the spectators into the rest of a small cell, which can cost more than on a wide face at this coverage. Only a metal atom that is added, bare or in a complex, may bond to spectators, and not if one of its ligands is their like. Any other bond to one counts as another species, and so as another step. Whether such a layer would form, or last at a process's temperature, isn't tested here. Each reactant and product is at its lowest found, in a cell of its own with the whole layer. But RuCl2(CO)3* was sought by landing the free molecule, so a lower form may lie behind a barrier. A path may pass through such a form, and the values still count from the given one.", "the_layer_alone_in_rev-vdW-DF2": {"copies_by_their_bonds": {"Cl to 2 Ru and 1 Si": 3, "Cl to 1 Ru and 1 Si": 2}}, "search": "The learned potential PET-MAD began 18 scans and 40 guesses with the bonds half made, tried tops in 64 further arrangements of the spectators, and refined the lowest. DFT tried 3 of its lowest paths, and a lower one may exist. Moves between sites, of the spectators too, are taken to be faster than the step.", "known_errors": ["Against 15 barriers of small molecules on Ru, Rh, Ir and NiAl, derived from measurements (three are those of functionals that match molecular beams, one of them RPBE), the mean absolute error was 0.41 eV (46% of the mean size) in rev-vdW-DF2, 0.50 (55%) in r²SCAN+rVV10, 0.35 (39%) in optB88-vdW and 0.16 (18%) in RPBE. On average rev-vdW-DF2 put the 7 from the gas 0.56 eV (77%) too low, the 5 splittings on the surface 0.29 eV (31%) too low and the 3 recombinations 0.28 eV (22%) too high. In rev-vdW-DF2, 29 differences between them of over 0.2 eV (0.87 on average) were 58% off, and 86% had the right sign. So rev-vdW-DF2 missed our pass mark (0.2 eV and 25%, with differences under 50% off and 85% right in sign). RPBE met it. Trends between faces are barely tested. No measured case had a halogen, a precursor or a large ligand, or was on Mo or a silicide.", "In all 26 whole reactions that were checked against tabulated enthalpies (of metal halides, carbonyls and RuO₄), all four methods put the way from the gaseous precursor to the film too far uphill, by a mean 1.6 to 1.9 eV a molecule (47% to 57% of the mean size). Their spread doesn't show this error, and how it's shared among the steps is unknown.", "That check is of clean faces. Among spectators only two values were checked, water's binding among O on Ru and CO's barrier to burning among O on Rh (with 0.44 of a layer, against the measured 0.5), and the mean absolute error was 0.18 eV (20% of the mean size) in rev-vdW-DF2, 0.33 (37%) in r²SCAN+rVV10, 0.18 (21%) in optB88-vdW and 0.27 (30%) in RPBE. These are too few for a pass.", "A lower arrangement may exist. A fragment that is no step's reactant has seldom had such a start.", "Of 161 random states and tops on covered faces, a search twice as long from another seed found one lower by over 0.1 eV for 29 (18%), by 1.12 eV at most, and only a higher one for 25. It found one for 1 of the 2 that had none.", "In 14 random cases with no spin in the narrower cells, VASP's r²SCAN+rVV10 gave the saddles' heights over their two ends within 0.008 eV of this program's on average (1.0% of their mean size), and 0.04 eV at worst."], "outcome": "The top is a saddle that was converged on DFT's forces, with a negative curvature along its mode. DFT relaxations from its two sides gave the structures before and after it. Those could stop at 0.05 eV/Å, so either may be a shelf and no true minimum.", "top_above_the_reactants_eV": {"covered": {"rev-vdW-DF2": 0.27, "r²SCAN+rVV10": 0.16, "optB88-vdW": 0.31, "RPBE": 0.07, "range": "0.24 eV, 119% of their mean size (0.15 eV without RPBE)"}, "clean": {"rev-vdW-DF2": 0.28, "r²SCAN+rVV10": 0.27, "optB88-vdW": 0.28, "RPBE": 0.19}}, "top_above_the_free_molecule_eV": {"covered": {"rev-vdW-DF2": -1.79, "r²SCAN+rVV10": -1.87, "optB88-vdW": -1.95, "RPBE": 0.64, "range": "2.59 eV, 166% of their mean size (0.16 eV without RPBE)", "signs": "differ, but only by RPBE's"}, "clean": {"rev-vdW-DF2": -2.88, "r²SCAN+rVV10": -3.1, "optB88-vdW": -2.82, "RPBE": -0.99}}, "rise_of_the_top_from_the_clean_face_eV": {"rev-vdW-DF2": 1.09, "r²SCAN+rVV10": 1.23, "optB88-vdW": 0.87, "RPBE": 1.63, "range": "0.76 eV, 63% of their mean size (0.36 eV without RPBE)", "signs": "agree"}, "entrance": "PET-MAD pressed the molecule through the layer onto the slab and lifted it off in several ways, and DFT relaxed only the highest point of the lowest one or two, with the height of its centre held and springs that keep its bonds from stretching far, which can raise it. A point whose layer then moved by over 0.8 Å is passed over, so the easiest way in may be lower. It lay 3.8 Å from the slab, and at -0.12 eV against the free molecule in rev-vdW-DF2. So no clear barrier over the gas was seen, but the potential may hide one further in. The layer moved by up to 0.4 Å in that relaxation, so a point further in may lie higher.", "rates": {"about": "By transition-state theory, at kT/h over the highest in free energy of the top and the two sides, with no tunnelling, diffusion or count of equivalent paths. Where two fragments meet, a constant is per site, and is to be multiplied by both coverages. The adsorbate's atoms vibrate harmonically on a rigid slab, with imaginary modes and those under 50 cm⁻¹ raised to that, which understates the entropy of what is loosely bound. They leave out the layer's own vibrations and the entropy of its arrangements. The products apart have no energy here, so no rise to them is counted.", "°C": [200, 300, 400], "forward": {"rev-vdW-DF2_zero_point_change_to_the_top_eV": -0.02, "rev-vdW-DF2_prefactor_over_the_top_at_300_°C_per_s": "1.4e+13", "log10_rate_constant_per_s": {"rev-vdW-DF2": [10.4, 10.9, 11.3], "r²SCAN+rVV10": [11.6, 11.9, 12.1], "optB88-vdW": [10.0, 10.6, 11.0], "RPBE": [12.6, 12.7, 12.8], "range": [2.6, 2.1, 1.8], "range_without_RPBE": [1.6, 1.3, 1.1]}}, "from_the_gas": {"about": "Of an ideal gas that is trapped at every collision, and then either leaves or takes this step, on 15 sites a nm². It assumes a free way to where the path begins, which may be a ready hole in the layer, so the real chance may be orders of magnitude lower.", "collisions_per_site_and_s_at_10_Pa": [5000.0, 4600.0, 4200.0], "log10_chance_per_collision_if_the_way_in_is_free": {"rev-vdW-DF2": [0.0, 0.0, 0.0], "r²SCAN+rVV10": [0.0, 0.0, 0.0], "optB88-vdW": [0.0, 0.0, 0.0], "RPBE": [-14.1, -12.7, -11.7], "range": [14.1, 12.7, 11.7], "range_without_RPBE": [0.0, 0.0, 0.0]}}}, "in_rev-vdW-DF2": {"apart": {"RuCl2(CO)3*": "Ru to 2 Ru and 1 Si; C to 1 Ru; Cl to 1 Ru (×2)"}, "along_the_path": {"before": {"eV_against_the_top_on_the_structures_mesh": -0.27, "parting_Ru1–Cl8_Å": 2.54, "bonded": "Ru to 1 Ru and 1 Si; C to 1 Ru; Cl to 1 Ru (×2)"}, "top": {"eV_against_the_top_on_the_structures_mesh": 0.0, "parting_Ru1–Cl8_Å": 3.15, "bonded": "Ru to 2 Ru and 2 Si; C to 1 Ru; Cl to 1 Ru and 1 Si; Cl to 1 Ru"}, "after": {"eV_against_the_top_on_the_structures_mesh": -0.36, "parting_Ru1–Cl8_Å": 4.14, "bonded": "Ru to 2 Ru and 2 Si; C to 1 Ru; Cl to 1 Si; Cl to 1 Ru"}}, "at_the_top": {"bonds_to_the_slab_Å": {"Ru1–Si(s)": [2.72, 2.84], "Ru1–Ru(s)": [2.9, 3.01], "C4–Ru(s)": [2.03], "Cl8–Si(s)": [2.5], "Cl8–Ru(s)": [2.7], "Cl9–Ru(s)": [2.4]}, "own_bonds_Å": {"Ru1–C2": 1.89, "C2–O3": 1.15, "Ru1–C4": 2.15, "C4–O5": 1.18, "Ru1–C6": 1.86, "C6–O7": 1.15, "Ru1–Cl9": 2.41}, "bader_charge_e": -0.62, "bader_charges_e": {"Ru1": 0.67, "C2": 1.03, "O3": -1.06, "C4": 0.79, "O5": -1.09, "C6": 1.01, "O7": -1.07, "Cl8": -0.52, "Cl9": -0.39}, "work_function_eV": {"the_layer_alone": 5.46, "with_it": 5.72}, "wavenumbers_cm-1": "86i 58 62 65 88 103 106 112 133 136 148 181 225 244 286 346 382 414 424 447 470 505 521 571 1820 2005 2060", "to_the_nearest_spectators_Å": ["Cl9–Cl(l) 3.03", "O7–Cl(l) 3.05", "O5–Cl(l) 3.05"], "structure_Å": "Ru1 0.00 0.00 2.13; C2 0.20 0.86 3.80; O3 0.29 1.33 4.84; C4 -1.81 1.16 2.04; O5 -2.42 1.64 2.92; C6 -0.77 -1.36 3.12; O7 -1.09 -2.20 3.85; Cl8 1.32 2.86 2.02; Cl9 2.10 -1.17 2.32; Si(s) -0.95 -1.51 -0.08; Si(s) 0.86 1.04 -0.24; Ru(s) -1.72 1.01 0.02; Ru(s) 1.62 -1.34 -0.02; Si(s) 2.53 3.42 -0.09; Ru(s) -0.04 3.41 -0.25; Cl(l) 3.78 -3.67 1.93; Cl(l) -2.79 -4.43 2.63; Cl(l) -2.88 4.53 2.02"}}, "notes": ["In RPBE the reactant lies above the free molecule at this structure, so barriers and rates from that state mean little there."], "doubts": ["Some of these results are doubtful; see the notes after them."], "notes_on_the_results": {"doubts": ["RuCl2(CO)3*, with the layer, moves an atom of the slab by about 0.76 Å, so it doesn't simply lie on the face as that was cut.", "In rev-vdW-DF2 1 of 6 starts of RuCl2(CO)3* didn't stay as they were. The lowest of those bonded to a spectator, or changed or pushed off one, 0.59 eV above the given state.", "The top, with the layer, moves an atom of the slab by about 0.77 Å, so it doesn't simply lie on the face as that was cut."]}, "run_times": ["a search for a fragment's layers with the learned potential PET-MAD (80 atoms): 1,948 s on 16 vCPUs (AMD EPYC).", "anneals by molecular dynamics, and relaxations with a learned potential, and not DFT (69 atoms): 98 s on one shared H100.", "relaxations with a learned potential, and not DFT (69 atoms): 1 s on one shared H100.", "rev-vdW-DF2 relaxation of a slab in our DFT code, 5 runs (69 atoms): 47 to 129 s each on 16 vCPUs (AMD EPYC, Intel Xeon).", "rev-vdW-DF2 single point on a slab in our DFT code, with a search for lower electronic states, 4 runs (69 to 78 atoms): 21 to 232 s each on 16 vCPUs (AMD EPYC).", "a search for a fragment's poses with the learned potential PET-MAD (73 atoms): 981 s on 16 vCPUs (AMD EPYC).", "a search for a step's saddles with the learned potential PET-MAD, 2 runs (73 to 78 atoms): 676 to 936 s each on 16 vCPUs (AMD EPYC).", "a search for a fragment's poses among spectators with the learned potential PET-MAD (78 atoms): 731 s on 16 vCPUs (Intel Xeon).", "rev-vdW-DF2 search for a saddle and its ends in our DFT code, with the learned potential PET-MAD choosing the steps (78 atoms): 1,738 s on 16 vCPUs (Intel Xeon).", "r²SCAN+rVV10 single point on a slab in our DFT code, with a search for lower electronic states, 2 runs (69 to 78 atoms): 119 to 132 s each on 16 vCPUs (AMD EPYC).", "optB88-vdW single point on a slab in our DFT code, with a search for lower electronic states, 2 runs (69 to 78 atoms): 39 to 66 s each on 16 vCPUs (AMD EPYC, Intel Xeon).", "RPBE single point on a slab in our DFT code, with a search for lower electronic states, 2 runs (69 to 78 atoms): 25 to 34 s each on 16 vCPUs (AMD EPYC).", "rev-vdW-DF2 force constants of an adsorbate by finite differences in our DFT code, 2 runs (78 atoms): 371 to 717 s each on 16 vCPUs (AMD EPYC, Intel Xeon)."]}